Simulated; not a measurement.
{"formula": "MoSi2", "space_group": "I4/mmm", "property": "the elastic constants, and the bulk, shear and Young's moduli", "method": {"name": "small strains, starting from the crystal as relaxed in OFR2", "program": "VASP 6.6.1", "run_in": "OFR2", "as_run": ["VASP strained the relaxed crystal, in OFR2."], "in_general": "The cell is strained slightly along each independent direction, its atoms are relaxed, and the elastic constants are read from the stresses, in the ground state's own method and magnetic order. The moduli are Hill's means for a dense polycrystal at 0 K. They say how a perfect crystal gives at first, and nothing of when it yields or breaks. Our DFT code, VASP or ABINIT gives the forces and stresses, and our own scripts fit the constants to them. Outside our DFT code they also relax the atoms, and they correct VASP's stress for its cutoff."}, "notes": ["VASP strained the relaxed crystal, in OFR2."], "values": {"bulk_modulus_in_GPa": 218, "shear_modulus_in_GPa": 190, "Young's_modulus_in_GPa": 442}, "structure": {"cell": {"a": 3.198, "c": 7.81}, "sites": [["Mo", "2a", 0, 0, 0], ["Si", "4e", 0, 0, 0.3354]], "relaxed_in": "OFR2", "starting_structure": "a measured one from the Crystallography Open Database"}, "notes_on_the_results": {"notes": ["Elastic constants in GPa (atoms relaxed under strains of about 2%, x along a and y in the plane of a and b): C₁₁ = 412, C₁₂ = 117, C₁₃ = 94.9, C₃₃ = 526, C₄₄ = 206, C₆₆ = 201.", "A polycrystal, by Hill's mean: bulk modulus 218 GPa, shear modulus 190 GPa, Young's modulus 442 GPa, Poisson's ratio 0.16."]}, "run_times": {"this_calculation": ["The learned potential PET-OMat, finite-difference Hessian to precondition DFT's relaxation, 4 runs (3 atoms): 9 to 10 s each on 4 vCPUs (AMD EPYC), summing to 38 s.", "VASP, OFR2 relaxation in a fixed cell for the elastic constants, 4 runs (3 atoms, 23×23×23 k-mesh): from 3.0 min (2 steps) to 17 min (3 steps) on 32 vCPUs (AMD EPYC), summing to 30 min.", "Together these used 16 vCPU-hours."]}}